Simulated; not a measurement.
{"material": "Pm-3m NbO(100) on Pm-3m NdHg(100)", "family": "joints between two conductors", "design": {"substrate": "NdHg", "film": "NbO", "fit": 1}, "method": "One abrupt interface between two stoichiometric slabs in vacuum, at 0 K, with the film strained to the substrate. Indices are on the axes of each space group's standard setting. Each crystal was relaxed beforehand in r²SCAN+rVV10 in VASP. The learned potential PET-MAD ranked its faces and endings, and with D3 chose the arrangement, and but for magnetic metals and some other magnets set the film's thinning and inner displacements and each slab's far face, which DFT holds as they are. r²SCAN+rVV10 in our DFT code (PAW, 480 eV, dipole correction) relaxed up to 6 Å on each side of the interface, and the same atoms of each slab alone, for up to three pairs of endings. The values are those of the pair with the highest work of separation less the cost of its two cuts, which is the potential's less what the bare slabs gain in DFT.", "check_against_measurements": {"summary": "The works were compared with published values for 30 pairs. The 6 pairs of solid elements, whose values rest on estimated surface energies, were 0.27 J/m² off (root mean square), but the 24 of a metal on a carbide, nitride or boride, mostly measured as liquid drops and then raised by 28% (the median by which the solid metals' calculated surface energies exceed their liquids' measured surface tensions), were 1.3 J/m² too high on average, and their differences hardly beat predicting none (1.15 against 1.26 J/m²). The work functions of 41 faces, nearly all of elements, were 0.31 eV off, and 0.11 eV too low on average. Works between other compounds, and the distance, are unchecked. About a fifth of the library was added after this comparison: most of its magnets, ordered alloys and semimetals, every crystal of over 24 atoms, and those with Pr, Nd or a noble gas.", "properties": {"work of separation": {"bar": "missed, with an error in a change of 1.18 J/m², against a bar of 0.45 and 1.44 for predicting no change", "least_change_taken_as_resolved": "1.45 J/m²"}, "contact potential": {"bar": "missed, with an error in a change of 0.41 eV, against a bar of 0.30 and 0.82 for predicting no change", "least_change_taken_as_resolved": "0.45 eV"}}}, "warnings": ["The 4f electrons of Nd are held in the core, as for a trivalent atom, by pslibrary's PAW files with an added f projector that was set by agreement with VASP.", "Nothing tests how far the two crystals would react in time, or whether this interface could be grown. Other faces, endings or oxygen contents can give very different values."], "substrate": {"formula": "NdHg", "space_group": "Pm-3m", "lattice_lengths_A": [3.8, 3.8, 3.8], "face": "(100)", "cells_in_the_ending": 1, "outer_planes_before_relaxing": "Nd, Hg at 1.9 Å", "on_the_relaxed_bare_face": "each element's outermost atom lies at a depth of 0.0 Å for Nd and 1.6 Å for Hg", "bare_work_function_eV": 3.19}, "film": {"formula": "NbO", "space_group": "Pm-3m", "lattice_lengths_A": [4.208, 4.208, 4.208], "face": "(100)", "cells_in_the_ending": 1, "outer_planes_before_relaxing": "Nb₂O, NbO₂ at 2.1 Å", "on_the_relaxed_bare_face": "each element's outermost atom lies at a depth of 0.0 Å for O and 0.4 Å for Nb", "note": "The lattice lengths are the unstrained crystal's, and the bare levels the strained film's.", "bare_work_function_eV": 3.39}, "fit": "4 cells of NbO(100) on 5 of NdHg(100), with [001] along [012], in 72.2 Å² and 112 atoms; the film is strained by +0.9% and +0.9% in the plane and −0.3% along its normal", "values": {"work_of_separation_J_per_m2": 2.22, "shortest_distance_across_A": 2.6, "contact_potential_eV": 0.2}, "standard_errors": {"work_of_separation_J_per_m2": 0.04, "contact_potential_eV": 0.52, "shortest_distance_across_A": 0.12}, "definitions": {"work_of_separation_J_per_m2": "The energy to part the interface into two relaxed slabs, with the film still strained.", "shortest_distance_across_A": "The shortest distance between an atom of the substrate and one of the film.", "contact_potential_eV": "The film's work function less the substrate's, on the bare faces that join.", "standard_errors": "Rough allowances for tied endings, a field in a slab, charge in r²SCAN's bands or a semimetal's gap on the k-mesh. They aren't statistical, and leave out the method's own error."}, "search": ["the learned potential PET-MAD, with D3's dispersion, relaxed 32 placings of 4 pairs of endings, and has a work of separation of 2.18 J/m² for this one", "NdHg ends, before relaxing and in one cell of its face, in Nd, Hg at 1.9 Å", "NbO ends, before relaxing and in one cell of its face, in Nb₂O, NbO₂ at 2.1 Å", "the potential has no spin, and was given La in place of Nd"], "other_endings": ["in the same DFT with NdHg ending in Hg, Nd at 1.9 Å, which ranks 0.03 J/m² behind: contact potential −0.84 eV and work of separation 2.29 J/m², with a bare work function of 4.23 eV for NdHg and Nb–Hg nearest across (its joined cell's furthest atom, of Hg, moved 1.12 Å; less sure, for a slab that may have changed form)", "in the same DFT with NbO ending in NbO₂, Nb₂O at 2.1 Å, which ranks 0.13 J/m² behind: contact potential −0.05 eV and work of separation 2.21 J/m², with a bare work function of 3.14 eV for NbO and O–Nd nearest across (its joined cell's furthest atom, of Nd, moved 0.67 Å)", "another pair of endings ties with the first, in this ranking or in the potential's alone, so its values could have come first"], "bonding": "shortest distance across 2.60 Å (O–Nd, the film's atom first); contacts within 1.17 times their covalent radii and 0.7 Å of both atoms' shortest: O–Nd 5.5 per nm² at 2.60–2.67 Å, Nb–Nd 13.9 per nm² at 3.03–3.48 Å", "structure": {"cell_A": [[3.8, 7.6, 0.0], [-7.6, 3.8, 0.0], [0.0, 0.0, 40.32]], "symbols": "Hg Nd Hg Nd Hg Nd Hg Nd Hg Nd Hg Nd Hg Nd Hg Nd Hg Nd Hg Nd Hg Nd Hg Nd Hg Nd Hg Nd Hg Nd Hg Nd Hg Nd Hg Nd Hg Nd Hg Nd Nb O O Nb Nb O Nb O O Nb Nb O Nb O O Nb Nb O Nb O O Nb Nb O Nb O O Nb Nb O Nb O O Nb Nb O Nb O O Nb Nb O Nb O O Nb Nb O Nb O O Nb Nb O Nb O O Nb Nb O Nb O O Nb Nb O Nb O O Nb Nb O", "substrate_atoms": 40, "positions_from_the_learned_potential_A": [[-1.89, 5.69, 6.66], [-3.79, 3.79, 8.5], [-1.89, 5.7, 10.49], [-3.8, 3.8, 12.52], [-1.9, 5.7, 14.42], [-3.84, 3.87, 16.38], [-2.08, 5.58, 18.61], [-4.34, 3.94, 20.6], [-1.89, 9.49, 6.66], [-3.79, 7.59, 8.5], [-1.89, 9.5, 10.49], [-3.8, 7.6, 12.52], [-1.9, 9.5, 14.42], [-3.71, 7.62, 16.41], [-1.74, 9.53, 18.3], [-3.41, 8.08, 20.54], [-5.69, 5.69, 6.66], [-3.79, 11.39, 8.5], [-5.69, 5.7, 10.49], [0.0, 0.0, 12.52], [-5.7, 5.7, 14.42], [-0.02, 0.02, 16.51], [-5.6, 5.94, 18.42], [-0.23, 0.17, 20.22], [1.91, 5.69, 6.66], [0.01, 3.79, 8.5], [1.91, 5.7, 10.49], [0.0, 3.8, 12.52], [1.9, 5.7, 14.42], [-0.13, 3.73, 16.51], [1.89, 5.45, 18.41], [-0.11, 3.56, 20.57], [-1.89, 1.89, 6.66], [0.01, 7.59, 8.5], [-1.89, 1.9, 10.49], [0.0, 7.6, 12.52], [-1.9, 1.9, 14.42], [0.05, 7.49, 16.51], [-2.3, 2.07, 18.59], [0.16, 7.22, 20.55], [-4.04, 2.12, 33.53], [-1.19, 7.81, 33.66], [-5.94, 3.06, 33.66], [-5.93, 3.05, 31.64], [-1.2, 7.81, 31.64], [-3.09, 8.76, 31.49], [-4.05, 2.11, 29.39], [-1.2, 7.81, 29.46], [-5.95, 3.06, 29.46], [-5.85, 3.01, 27.34], [-1.15, 7.9, 27.36], [-3.1, 8.76, 27.34], [-4.05, 2.11, 25.29], [-1.23, 7.81, 25.26], [-5.97, 3.03, 25.24], [-2.22, 10.52, 23.09], [-1.42, 7.62, 23.2], [-3.28, 8.65, 23.08], [-2.14, 5.92, 33.53], [-3.09, 4.01, 33.66], [-4.04, 6.86, 33.66], [-4.03, 6.85, 31.64], [-3.1, 4.01, 31.64], [-4.99, 4.96, 31.49], [-2.15, 5.91, 29.39], [-3.1, 4.01, 29.46], [-4.05, 6.86, 29.46], [-4.16, 6.91, 27.37], [-3.15, 3.91, 27.35], [-5.0, 4.96, 27.34], [-2.16, 5.88, 25.15], [-3.11, 3.98, 25.22], [-4.06, 6.82, 25.27], [-4.22, 6.76, 23.2], [-2.8, 4.38, 23.08], [-4.93, 4.77, 23.1], [-0.24, 0.22, 33.53], [2.61, 5.91, 33.66], [-2.14, 1.16, 33.66], [-2.13, 1.15, 31.64], [2.6, 5.91, 31.64], [0.71, 6.86, 31.49], [-0.25, 0.21, 29.39], [2.6, 5.91, 29.46], [-2.15, 1.16, 29.46], [-2.25, 1.21, 27.34], [2.56, 5.83, 27.34], [0.7, 6.86, 27.34], [-0.26, 0.21, 25.08], [2.59, 5.91, 25.21], [-2.15, 1.18, 25.19], [-2.07, 1.29, 23.01], [2.59, 6.1, 23.03], [0.63, 7.05, 23.08], [1.66, 4.02, 33.53], [0.71, 2.11, 33.66], [-0.24, 4.96, 33.66], [-0.23, 4.95, 31.64], [0.7, 2.11, 31.64], [-1.19, 3.06, 31.49], [1.65, 4.01, 29.39], [0.7, 2.11, 29.46], [-0.25, 4.96, 29.46], [-0.14, 4.9, 27.38], [0.73, 2.19, 27.35], [-1.21, 3.06, 27.35], [1.65, 4.01, 25.32], [0.68, 2.12, 25.24], [-0.25, 4.98, 25.29], [-0.11, 5.07, 23.22], [0.67, 1.82, 23.1], [-1.01, 3.17, 23.07]], "relaxed_positions_A": [[-1.89, 5.69, 6.66], [-3.79, 3.79, 8.5], [-1.89, 5.7, 10.49], [-3.8, 3.8, 12.52], [-1.9, 5.7, 14.42], [-3.83, 3.86, 16.21], [-2.02, 5.64, 18.2], [-4.27, 3.86, 20.16], [-1.89, 9.49, 6.66], [-3.79, 7.59, 8.5], [-1.89, 9.5, 10.49], [-3.8, 7.6, 12.52], [-1.9, 9.5, 14.42], [-3.76, 7.61, 16.21], [-1.74, 9.47, 17.99], [-3.42, 8.02, 20.16], [-5.69, 5.69, 6.66], [-3.79, 11.39, 8.5], [-5.69, 5.7, 10.49], [0.0, 0.0, 12.52], [-5.7, 5.7, 14.42], [0.02, 0.04, 16.31], [-5.56, 5.96, 18.19], [-0.16, 0.09, 19.86], [1.91, 5.69, 6.66], [0.01, 3.79, 8.5], [1.91, 5.7, 10.49], [0.0, 3.8, 12.52], [1.9, 5.7, 14.42], [-0.11, 3.73, 16.31], [1.9, 5.45, 18.08], [-0.14, 3.5, 20.18], [-1.89, 1.89, 6.66], [0.01, 7.59, 8.5], [-1.89, 1.9, 10.49], [0.0, 7.6, 12.52], [-1.9, 1.9, 14.42], [0.06, 7.52, 16.29], [-2.26, 2.0, 18.28], [0.26, 7.15, 20.17], [-3.94, 2.05, 33.07], [-1.09, 7.74, 33.2], [-5.84, 2.99, 33.2], [-5.83, 2.98, 31.18], [-1.1, 7.74, 31.19], [-2.99, 8.69, 31.03], [-3.95, 2.04, 28.93], [-1.1, 7.74, 29.0], [-5.85, 2.99, 29.0], [-5.86, 2.99, 26.89], [-1.09, 7.75, 26.92], [-3.0, 8.69, 26.88], [-3.93, 2.06, 24.8], [-1.14, 7.77, 24.85], [-5.84, 2.97, 24.8], [-2.19, 10.46, 22.65], [-1.18, 7.81, 22.76], [-3.16, 8.55, 22.7], [-2.04, 5.85, 33.07], [-2.99, 3.94, 33.2], [-3.94, 6.79, 33.2], [-3.93, 6.78, 31.18], [-3.0, 3.94, 31.19], [-4.89, 4.89, 31.03], [-2.05, 5.84, 28.93], [-3.0, 3.94, 29.0], [-3.95, 6.79, 29.0], [-3.96, 6.79, 26.93], [-3.0, 3.93, 26.92], [-4.9, 4.88, 26.87], [-2.04, 5.86, 24.84], [-2.98, 3.94, 24.84], [-3.94, 6.77, 24.84], [-4.07, 6.63, 22.78], [-2.74, 4.02, 22.78], [-4.79, 4.64, 22.66], [-0.14, 0.15, 33.07], [2.71, 5.84, 33.2], [-2.04, 1.09, 33.2], [-2.03, 1.08, 31.18], [2.7, 5.84, 31.19], [0.81, 6.79, 31.03], [-0.15, 0.14, 28.93], [2.7, 5.84, 29.0], [-2.05, 1.09, 29.0], [-2.05, 1.09, 26.88], [2.71, 5.84, 26.89], [0.8, 6.79, 26.87], [-0.16, 0.12, 24.76], [2.67, 5.82, 24.78], [-2.03, 1.11, 24.75], [-2.01, 1.23, 22.58], [2.62, 5.9, 22.61], [0.76, 6.95, 22.71], [1.76, 3.95, 33.07], [0.81, 2.04, 33.2], [-0.14, 4.89, 33.2], [-0.13, 4.88, 31.18], [0.8, 2.04, 31.19], [-1.09, 2.99, 31.03], [1.75, 3.94, 28.93], [0.8, 2.04, 29.0], [-0.15, 4.89, 29.0], [-0.14, 4.88, 26.93], [0.8, 2.03, 26.89], [-1.1, 2.99, 26.87], [1.75, 3.92, 24.81], [0.79, 2.02, 24.79], [-0.12, 4.94, 24.87], [-0.12, 5.06, 22.8], [0.91, 1.86, 22.65], [-0.87, 3.07, 22.68]], "largest_force_eV_per_A": 0.076}, "run_times": ["structure search with the learned potential PET-MAD and D3 (112 atoms): 180 s on 16 vCPUs (AMD EPYC).", "r²SCAN+rVV10 relaxation of a slab in our DFT code, 5 runs (72 to 112 atoms): 71 to 602 s each on 16 vCPUs (AMD EPYC, Intel Xeon).", "r²SCAN+rVV10 single point of a slab in our DFT code, 5 runs (72 to 112 atoms): 37 to 241 s each on 16 vCPUs (AMD EPYC, Intel Xeon).", "r²SCAN+rVV10 relaxation of a slab in our DFT code, 2 runs (40 atoms): 188 to 238 s each on 16 vCPUs (AMD EPYC, Intel Xeon).", "r²SCAN+rVV10 single point of a slab in our DFT code, 2 runs (40 atoms): 108 to 346 s each on 16 vCPUs (AMD EPYC, Intel Xeon)."]}